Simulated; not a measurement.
{"formula": "Fe6RhPt", "space_group": "P4/mmm", "property": "Bader charges", "method": {"name": "r²SCAN, with Bader's analysis of the density", "program": "our DFT code", "known_error": "In our tests on over 100 crystals, our DFT code's and VASP's mean charges of an element differed by 0.01 e in the median, and by about 0.3 e at most, in perchlorates, where our DFT code's match a calculation with all the electrons."}, "notes": ["Sites are numbered by element in the order of the structure's list, and are given only where an element's atoms differ by 0.05 e or more.", "A Bader charge is not an oxidation state: in a salt it's usually smaller, and in an alloy it also counts how the atoms share the space.", "Our own script averages the atoms' charges, and gives any maximum of the density on a bond between two like atoms of a non-metal or metalloid to those atoms.", "Electrons between the atoms, as in an electride, count as an atom's unless the density has a maximum there.", "The values leave out spin–orbit coupling.", "The remaining notes are on the crystal's structure and ground state.", "r²SCAN puts the magnetic metals Cr, Fe and Co too low in energy beside many of their compounds, so one that has been made can seem unstable, most of all where that element is among its competing phases.", "The magnetic orders were compared without spin–orbit coupling, which is strong on Rh, and can change which is lowest.", "r²SCAN can give a metal moments that are too large, or that the real one lacks, and can choose the wrong order."], "caution": "The crystal's structure or ground state is in some doubt; see the notes after the results.", "structure": {"cell": {"a": 4.186, "c": 5.846}, "sites": [["Fe", "1a", 0, 0, 0], ["Fe", "1b", 0, 0, 0.5], ["Fe", "4i", 0, 0.5, 0.246], ["Rh", "1c", 0.5, 0.5, 0], ["Pt", "1d", 0.5, 0.5, 0.5]], "relaxed_in": "r²SCAN", "starting_structure": "a guess, made by putting other elements into another crystal's structure, and relaxing or resizing it with learned potentials"}, "values": {"mean_charges_e": {"Fe": 0.33, "Rh": -0.76, "Pt": -1.23}, "charges_of_unlike_sites_e": {"Fe1": 0.1, "Fe2": 0.19, "Fe3": 0.43}, "mean_basin_volumes_Å3": {"Fe": 11.2, "Rh": 16.2, "Pt": 18.9}}, "ground_state": {"method": "r²SCAN", "program": "our DFT code", "energy_above_hull_meV_per_atom": 19, "magnetic_order": "ferromagnetic"}, "notes_on_the_results": {"notes": ["The remaining notes are on the crystal's structure and ground state.", "The crystal's relaxation moved far from the starting structure."]}, "run_times": {"this_property": ["Our DFT code, r²SCAN single point with Bader charges (8 atoms, 864 k-points, spin-polarised): 38 s on 4 vCPUs (AMD EPYC)."]}}